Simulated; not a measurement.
{"formula": "Sr2SnSe5", "space_group": "P2_12_12", "property": "spin–orbit splittings at the band edges", "method": {"name": "r²SCAN with spin–orbit coupling", "program": "dft", "known_error": "In our tests on 11 semiconductors with no atom heavier than tellurium, r²SCAN's split-off energies were typically 5% under the measured ones (in Carrier and Wei, arXiv:cond-mat/0403409), while its gaps are usually too narrow, and its spin splittings have had only one test against measurement (Sakano et al., arXiv:1205.3005)."}, "notes": ["The bands, and so the gap, were made self-consistent with spin–orbit coupling, with no atom moved.", "Coordinates of k are in the reciprocal axes of the conventional cell.", "The remaining notes are on the crystal's structure and ground state.", "The gap in r²SCAN+rVV10 is typically 20 to 30% too narrow, by our tests."], "structure": {"cell": {"a": 12.113, "b": 16.569, "c": 8.609}, "sites": [["Sr", "4c", 0.1154, 0.1786, 0.2555], ["Sr", "4c", 0.1185, 0.1793, 0.758], ["Sr", "4c", 0.2461, 0.4305, 0.2426], ["Sr", "4c", 0.2484, 0.4292, 0.74], ["Sn", "4c", 0.0529, 0.6051, 0.5068], ["Sn", "4c", 0.09, 0.672, 0.9859], ["Se", "2a", 0, 0, 0.3462], ["Se", "2a", 0, 0, 0.8393], ["Se", "2b", 0, 0.5, 0.2789], ["Se", "2b", 0, 0.5, 0.727], ["Se", "4c", 0.0574, 0.8904, 0.5117], ["Se", "4c", 0.061, 0.8917, 0.0104], ["Se", "4c", 0.1208, 0.3255, 0.9954], ["Se", "4c", 0.1314, 0.3186, 0.4949], ["Se", "4c", 0.1267, 0.736, 0.7183], ["Se", "4c", 0.1317, 0.7488, 0.2328], ["Se", "4c", 0.2418, 0.0726, 0.5133], ["Se", "4c", 0.2462, 0.5697, 0.9875]], "relaxed_in": "r²SCAN+rVV10", "starting_structure": "a measured one from the Crystallography Open Database"}, "values": {"r²SCAN_gap_without_the_coupling_eV": 1.31, "r²SCAN_gap_with_the_coupling_eV": 1.28, "valence_top_at": "near k = (0.04, 0, 0.46)", "conduction_bottom_at": "Γ", "valence_spin_splitting_meV": 10, "valence_spin_splitting_coefficient_α_eV_Å": 0.15, "conduction_spin_splitting_meV": 0, "conduction_spin_splitting_coefficient_α_eV_Å": 0.1}, "ground_state": {"method": "r²SCAN+rVV10", "program": "dft", "energy_above_hull_meV_per_atom": 0, "magnetic_order": "none"}, "notes_on_the_results": {"notes": ["Without the coupling, neither edge is a threefold level that lies clear of the other bands, so no split-off energy is given.", "Spins at the valence edge: the band's two branches lie 9.6 meV apart. The edge lies 0.037 Å⁻¹ from the zone-boundary point k = (0, 0, 0.5), where time reversal makes them meet, and 1.4 meV higher than the band there. Near that point they part by 2αk, with a linear coefficient α of 0.15 eV Å along [0 0 1], 0.09 along [1 0 0], and next to nothing at right angles to both. The spins point towards the point or away from it, in a radial pattern, one way where k lies along [0 0 1] and the other way where it lies across that. Their component along any one axis makes up at most 85% of their squared length, with each direction of k weighted by its splitting squared. But the spin–orbit field that splits the branches keeps less to one axis than the spins do, since they follow it more fully along some axes than along others. The field's share, which is the largest α² over the sum of α² along α's three principal axes, is 67%, and counts as the overall share. Rashba's pattern makes up 0% of the spins' squared length, with the same weights.", "Spins at the conduction edge: the band's two branches lie within 1 meV of each other. Near Γ they part by 2αk, with a linear coefficient α of 0.10 eV Å along [0 1 0], under 0.05 along [1 0 0], and next to nothing at right angles to both. The spins point towards the point or away from it, in a radial pattern, one way where k lies along [0 1 0] and the other way where it lies across that. Their component along any one axis makes up at most 77% of their squared length, with each direction of k weighted by its splitting squared. Rashba's pattern makes up 0% of the spins' squared length, with the same weights."]}, "run_times": {"this_property": ["r²SCAN single point, 2 runs (64 atoms): 48 s (8 k-points) and 84 s (45 k-points) on 16 vCPUs.", "r²SCAN single point with band energies, 2 runs (64 atoms, 8 k-points): 2.9 min (bands at 15 k-points) and 3.3 min (bands at 34 k-points) on 16 vCPUs.", "r²SCAN+SOC single point with band energies (64 atoms, 8 k-points, with a search for the band edges over many further k-points): 29 min on 16 vCPUs (AMD EPYC).", "Together these used 9.9 vCPU-hours."]}}